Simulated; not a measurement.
{"property": "adsorption energy beyond DFT", "adsorbate": "Cl", "adsorbate_name": "chlorine atom", "adsorbate_formula": "Cl", "surface": "bare Cu(111)", "series": ["Adsorption of single atoms on bare Cu(111), changing the element", "Adsorption of Cl on the close-packed faces of bare metals, changing the metal", "Adsorption of Cl on bare Cu, changing the face", "Adsorption of Cl on the metals, nitrides and oxides that meet in selective deposition, changing the surface"], "definition": "The energy of the slab with one adsorbate, less those of the relaxed clean slab and the free adsorbate, so that a negative one means binding. It has no zero-point, thermal or spin–orbit term.", "slab": "The slab was cut from the bulk crystal, with 4 atomic layers. The lowest 2 are held at the bulk's places. Its cell has 64 Cu, and one adsorbate on one side, which is 1.14 per nm².", "structures": "A value beyond DFT is from single points on r²SCAN+rVV10's lattice and structures, and not at its own minimum. The structure with the adsorbate is the lowest found in which it stays whole, from poses that learned potentials proposed. It is bonded to 3 Cu of the surface, in a hollow with no atom of the next layer beneath it.", "methods": {"RPA": "Exact exchange and the RPA's correlation on PBEsol's orbitals, with PAW, cutoffs of 570 eV for the orbitals and 200 eV for the response, and the DFT code's own corrections for that cutoff and for the mesh. It takes the whole slab, without spin, in a cell 20 Å high, with a shifted 2×2 mesh, and the free adsorbate in a box, spin-polarised, with 1 unpaired electron. The slab has Fermi–Dirac smearing of 0.1 eV.", "the functionals": "Plane-wave PAW DFT, with a dipole correction and Gaussian smearing of 0.2 eV, extrapolated to none. r²SCAN+rVV10 relaxed the slabs at a cutoff of 570 eV with a shifted 2×2 mesh, and their energies are single points with a shifted 4×4 mesh. rev-vdW-DF2, vdW-DF2 and RPBE each relaxed the lowest structure and its references again, with no search of its own (so a looser form may be lower in it) and with the slab scaled to its own lattice, at 510 eV (570 for vdW-DF2). The free adsorbate is in a box, at Γ with 0.01 eV of smearing. The DFT code's cutoffs are the middle of a smooth edge, and its single points have its search for lower electronic states. The slab's runs have no spin, and that with the adsorbate was tested for a magnetic state."}, "known_errors": {"beyond DFT": "This sort of face and adsorbate is unchecked against measurements. Against 14 measured energies of H, O, I, CH₃, CO and NO on late transition metals, RPA erred by 0.12 eV (6%) on average, which met our marks; r²SCAN+rVV10 erred by 0.54 eV (27%) in the same cases. In tests of convergence alone, a finer mesh or a higher response cutoff moved the RPA by 0.01 eV (1%) on average.", "the functionals": "Against 21 measured energies of atoms, CH₃, CO and NO on late transition metals, most at a higher coverage than ours, r²SCAN+rVV10 failed our check. It missed them by 0.55 eV on average (23% of their mean), always binding too strongly, and changes between like cases by 0.14 eV (38%). The other methods' errors in the energies were 20% in rev-vdW-DF2, 8% in vdW-DF2 and 8% in RPBE. For CO and NO alone r²SCAN+rVV10's error was 51%, and it put CO on another site on 4 of 5 metals where it is measured on top. None of those adsorbates had Cl. Against the RPA on its own structures, on Cu, Ru, Mo and TiN, r²SCAN+rVV10 bound molecules more strongly by 0.42 eV on average (44%, in 38 cases), and atoms and radicals by 0.45 eV (12%, in 17). rev-vdW-DF2 did so by 21% and 13%. In 70 random cases, two searches that were at least as thorough as this one differed by over 0.05 eV in five (by up to 1.2 eV, or about 50%), and in a sixth only one of them found a minimum with the molecule whole. So a lower structure is missed in a few per cent or more. In 25 cases, 1.3 to 2 times the area moved the energy by 0.02 eV on average (1%), and 0.19 at most. On ten metallic faces two more held layers moved CO's and O's energies by 0.06 eV on average (2%), and by 0.13 at most."}, "adsorption_energy_eV": {"RPA": -3.01, "r²SCAN+rVV10": -3.59, "rev-vdW-DF2": -3.38, "vdW-DF2": -2.92, "RPBE": -2.93}, "agreement": "All the methods agree on the sign.", "structure": {"about": "In Å, from the slab's nearest atom, with z along the outward normal.", "cell_ang": [[10.07, 0.0, 0.0], [-5.035, 8.721, 0.0], [0.0, 0.0, 23.0]], "adsorbate": ["Cl 0.01 1.50 1.81"], "nearest_atoms_of_the_slab": ["Cu 0.00 0.00 0.00", "Cu 1.30 2.26 0.00", "Cu -1.30 2.26 0.00", "Cu 2.55 0.04 -0.07", "Cu -2.55 0.04 -0.07", "Cu 0.00 4.45 -0.07", "Cu -1.24 0.78 -2.06", "Cu 0.01 2.95 -2.06", "Cu 1.26 0.78 -2.06", "Cu 1.27 -2.14 -0.05"]}, "run_times": ["the RPA on PBEsol's orbitals, in the DFT code (65 atoms): 96 s on one H200.", "the RPA on PBEsol's orbitals, in the DFT code (64 atoms): 100 s on one H100.", "the RPA on PBEsol's orbitals, for the free adsorbate, in the DFT code (1 atoms): 16 s on one H200."]}